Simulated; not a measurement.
{"series": "Wet etching by H₃PO₄, with 3 further water molecules: Si–OSiH₃, with OH or H on the centre", "what_changes": "the number of H groups on the centre", "about": "These values are gathered from the members' own records, and the series may have further members that aren't given here. A pair of members is compared in the methods that have both. The methods disagree on it if two put it in opposite orders, each by more than any stated margin, and it's otherwise too close to tell if one is within that margin. Signs are counted likewise. A percentage is null where the mean size is within the margin. Agreement between methods doesn't show that they're right.", "quantities": [{"quantity": "the free-energy barrier at 25 °C, in kJ/mol, as the largest rise from the separate reactants, their complex or an intermediate", "methods_and_checks": ["Each cluster is a free molecule, whose name gives the bond that breaks after a dash, or as atoms 1 and 2 of its SMILES, and one step's rate isn't a film's etch rate. The functionals' values are def2-TZVPD single points by PySCF 2.15.1, in SMD water unless another continuum is named, on B3LYP-D4's structures, which a learned potential proposed, and with B3LYP-D4's vibrations. Any CCSD(T) is Psi4 1.11's DLPNO, with MP2's correction to the basis limit and ωB97M-V's solvation. The separate reactants are the cluster alone, and the etchant with its waters, each at 1 mol/L but for water, which is pure. Every method's barrier is along the path whose top is the lowest found by ωB97M-V, though it may start from a minimum beside that path, and every method's highest free energy is on that same path, which needn't be the lowest by the other methods. These calculations missed their check against measurements. ωB97M-V's barriers are 13 kJ/mol (17%) off on average for molecules in water, and order 49 of 53 clearly different pairs rightly, but its differences are about as far off as the measured ones are large. Against films' etch rates it's 27 kJ/mol (30%) off for Si, Ge and their compounds, and 44 (54%) too low for metals' oxides. It orders only 24 of 35 clear pairs of films rightly, and wrongly makes nitride faster than silica in dilute HF, and Ge slower than Si in H₂O₂."], "members": [{"member": "Si(OH)₃–OSiH₃", "note": "Associative.", "ωB97M-V": 69.3, "PBE0-D3(BJ)": 68.3, "r²SCAN-D4": 65.6, "LC-ωPBE-D3(BJ)": 70.4, "CCSD(T)": 77.3, "ωB97M-V in C-PCM": 70.9}, {"member": "SiH(OH)₂–OSiH₃", "note": "Associative.", "ωB97M-V": 71.2, "PBE0-D3(BJ)": 67.2, "LC-ωPBE-D3(BJ)": 70.2, "ωB97M-V in C-PCM": 68.1}, {"member": "SiH₂(OH)–OSiH₃", "note": "Associative.", "ωB97M-V": 63.6, "PBE0-D3(BJ)": 64.1, "r²SCAN-D4": 59.6, "LC-ωPBE-D3(BJ)": 66.2, "ωB97M-V in C-PCM": 61.6}, {"member": "SiH₃–OSiH₃", "note": "Direct. Its record lists a doubt.", "ωB97M-V": 62.3, "PBE0-D3(BJ)": 55.7, "r²SCAN-D4": 52.3, "LC-ωPBE-D3(BJ)": 59.1, "ωB97M-V in C-PCM": 68.7}]}, {"quantity": "the path's highest free energy above the separate reactants at 25 °C, in kJ/mol", "methods_and_checks": ["Each cluster is a free molecule, whose name gives the bond that breaks after a dash, or as atoms 1 and 2 of its SMILES, and one step's rate isn't a film's etch rate. The functionals' values are def2-TZVPD single points by PySCF 2.15.1, in SMD water unless another continuum is named, on B3LYP-D4's structures, which a learned potential proposed, and with B3LYP-D4's vibrations. Any CCSD(T) is Psi4 1.11's DLPNO, with MP2's correction to the basis limit and ωB97M-V's solvation. The separate reactants are the cluster alone, and the etchant with its waters, each at 1 mol/L but for water, which is pure. Every method's barrier is along the path whose top is the lowest found by ωB97M-V, though it may start from a minimum beside that path, and every method's highest free energy is on that same path, which needn't be the lowest by the other methods. These calculations missed their check against measurements. ωB97M-V's barriers are 13 kJ/mol (17%) off on average for molecules in water, and order 49 of 53 clearly different pairs rightly, but its differences are about as far off as the measured ones are large. Against films' etch rates it's 27 kJ/mol (30%) off for Si, Ge and their compounds, and 44 (54%) too low for metals' oxides. It orders only 24 of 35 clear pairs of films rightly, and wrongly makes nitride faster than silica in dilute HF, and Ge slower than Si in H₂O₂."], "members": [{"member": "Si(OH)₃–OSiH₃", "ωB97M-V": 69.3, "PBE0-D3(BJ)": 68.3, "r²SCAN-D4": 65.6, "LC-ωPBE-D3(BJ)": 70.4, "CCSD(T)": 77.3, "ωB97M-V in C-PCM": 70.9}, {"member": "SiH(OH)₂–OSiH₃", "ωB97M-V": 71.2, "PBE0-D3(BJ)": 67.2, "LC-ωPBE-D3(BJ)": 70.2, "ωB97M-V in C-PCM": 68.1}, {"member": "SiH₂(OH)–OSiH₃", "ωB97M-V": 63.6, "PBE0-D3(BJ)": 64.1, "r²SCAN-D4": 59.6, "LC-ωPBE-D3(BJ)": 66.2, "ωB97M-V in C-PCM": 61.6}, {"member": "SiH₃–OSiH₃", "ωB97M-V": 62.3, "PBE0-D3(BJ)": 55.7, "r²SCAN-D4": 52.3, "LC-ωPBE-D3(BJ)": 59.1, "ωB97M-V in C-PCM": 68.7}]}, {"quantity": "the free energy of the whole reaction with the neutral reagent, between separate molecules with no explicit water at 25 °C, in kJ/mol", "methods_and_checks": ["Each cluster is a free molecule, whose name gives the bond that breaks after a dash, or as atoms 1 and 2 of its SMILES, and one step's rate isn't a film's etch rate. The functionals' values are def2-TZVPD single points by PySCF 2.15.1, in SMD water unless another continuum is named, on B3LYP-D4's structures, which a learned potential proposed, and with B3LYP-D4's vibrations. Any CCSD(T) is Psi4 1.11's DLPNO, with MP2's correction to the basis limit and ωB97M-V's solvation. The separate reactants are the cluster alone, and the etchant with its waters, each at 1 mol/L but for water, which is pure.", "Against eight measured equilibria, ωB97M-V's net reactions are 28 kJ/mol (109%) too favourable for the four in which HF replaces a borate's OH, and 6 (47%) off on average for the rest."], "members": [{"member": "Si(OH)₃–OSiH₃", "ωB97M-V": 12.1, "PBE0-D3(BJ)": 12.0, "r²SCAN-D4": 12.3, "LC-ωPBE-D3(BJ)": 12.2, "CCSD(T)": 12.9, "ωB97M-V in C-PCM": 11.0}, {"member": "SiH(OH)₂–OSiH₃", "ωB97M-V": 11.7, "PBE0-D3(BJ)": 11.8, "r²SCAN-D4": 12.4, "LC-ωPBE-D3(BJ)": 11.7, "CCSD(T)": 12.0, "ωB97M-V in C-PCM": 10.7}, {"member": "SiH₂(OH)–OSiH₃", "ωB97M-V": 10.3, "PBE0-D3(BJ)": 10.6, "r²SCAN-D4": 11.3, "LC-ωPBE-D3(BJ)": 9.8, "CCSD(T)": 10.7, "ωB97M-V in C-PCM": 11.9}, {"member": "SiH₃–OSiH₃", "ωB97M-V": 8.7, "PBE0-D3(BJ)": 8.9, "r²SCAN-D4": 10.3, "LC-ωPBE-D3(BJ)": 8.0, "CCSD(T)": 8.5, "ωB97M-V in C-PCM": 10.6}], "agreement": {"margin": 4.0, "all methods": {"on_each_member's_sign": {"agree": 4, "disagree": 0}, "on_each_pair's_order": {"agree": 0, "disagree": 0, "too_close_to_tell": 6}}, "PBE0-D3(BJ) against ωB97M-V": {"on_each_member's_sign": {"agree": 4, "disagree": 0}, "on_each_pair's_order": {"agree": 0, "disagree": 0, "too_close_to_tell": 6}, "mean_difference": 0.125, "mean_absolute_difference_as_percent_of_the_mean_size": 1.6, "mean_absolute_difference_in_changes_between_members_as_percent_of_their_mean_size": null}, "r²SCAN-D4 against ωB97M-V": {"on_each_member's_sign": {"agree": 4, "disagree": 0}, "on_each_pair's_order": {"agree": 0, "disagree": 0, "too_close_to_tell": 6}, "mean_difference": 0.875, "mean_absolute_difference_as_percent_of_the_mean_size": 8.2, "mean_absolute_difference_in_changes_between_members_as_percent_of_their_mean_size": null}, "LC-ωPBE-D3(BJ) against ωB97M-V": {"on_each_member's_sign": {"agree": 4, "disagree": 0}, "on_each_pair's_order": {"agree": 0, "disagree": 0, "too_close_to_tell": 6}, "mean_difference": -0.275, "mean_absolute_difference_as_percent_of_the_mean_size": 3.0, "mean_absolute_difference_in_changes_between_members_as_percent_of_their_mean_size": null}, "CCSD(T) against ωB97M-V": {"on_each_member's_sign": {"agree": 4, "disagree": 0}, "on_each_pair's_order": {"agree": 0, "disagree": 0, "too_close_to_tell": 6}, "mean_difference": 0.325, "mean_absolute_difference_as_percent_of_the_mean_size": 4.0, "mean_absolute_difference_in_changes_between_members_as_percent_of_their_mean_size": null}, "ωB97M-V in C-PCM against ωB97M-V": {"on_each_member's_sign": {"agree": 4, "disagree": 0}, "on_each_pair's_order": {"agree": 0, "disagree": 0, "too_close_to_tell": 6}, "mean_difference": 0.35, "mean_absolute_difference_as_percent_of_the_mean_size": 13.1, "mean_absolute_difference_in_changes_between_members_as_percent_of_their_mean_size": null}}}]}